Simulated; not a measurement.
{"fragment": "Al(C2H5)3Br", "formula": "AlC6H15Br", "face": "Al₃Sc(111)", "about": "Part of a network of reactions for the thermal atomic layer deposition of Al3Sc on itself. The slab was cut from the crystal at rev-vdW-DF2's lattice (a = 4.094 Å), and is 7.3 Å thick, with its lowest 50% of atoms held and Al and Sc outermost. In rev-vdW-DF2 it had the lowest surface energy of 9 endings of 5 low-index faces that aren't polar, each in its smallest cell, at chemical potentials midway between those of the film's equilibria with its two neighbouring solids. In rev-vdW-DF2's tests of this slab with Cl, CO and an adatom, a finer k-mesh than the energies' moved an energy of adsorption by up to 0.03 eV (2.3%), a wider cell (where the site was the same) by 0.04 eV (2.8%), and more held layers by 0.11 eV (7.6%), where the percentages are of those energies' mean size.", "method": "Plane-wave PAW DFT. rev-vdW-DF2 made the structures and vibrations, from starts that learned potentials proposed, and r²SCAN+rVV10, optB88-vdW and RPBE are single points on those structures. optB88-vdW is close kin to rev-vdW-DF2, so their agreement shows little, and RPBE has no dispersion, so it binds large fragments too weakly. A star marks what is adsorbed. Each fragment is alone in its cell on a clean face, where a film that grows is crowded and rough. Energies are electronic, with no zero-point energy unless they say so. The slab is Al48Sc16, with its lowest 32 atoms held, in a cell of 1.16 nm² by 27.5 Å, with a dipole correction. Its k-mesh is 2×2 shifted for structures and 3×3 shifted for energies, which are extrapolated from a Gaussian smearing of 0.2 eV. Each energy had a search for lower electronic states. rev-vdW-DF2's also tested for a magnet, and the other methods have spin only where it found one. Free molecules and solids were relaxed in rev-vdW-DF2 too, in cells and meshes of their own, and each method has one cutoff for them and the slab. Atoms count as bonded within 1.22 times the sum of their covalent radii plus 0.1 Å, and hollows of different stacking aren't told apart. Wavenumbers are with the slab held still, so by the reduced mass the stretch of a bond to one of its atoms is too low, by up to about half where that atom is much the lighter.", "search": "The learned potential PET-MAD relaxed 112 starts, which were made by docking it at random sites. It then tried 96 changes to the lowest. Another learned potential relaxed 144 more starts. DFT relaxed 5 of the proposed structures.", "known_errors": ["Against 9 binding energies of H, O and small molecules on Ru, Rh and Ir, derived from measurements, the mean absolute error was 0.33 eV (29% of the mean size) in rev-vdW-DF2, 0.49 (43%) in r²SCAN+rVV10, 0.33 (29%) in optB88-vdW and 0.29 (25%) in RPBE. In rev-vdW-DF2, all of them were too strong. RPBE's error is mostly that of NH₃ and two alkanes, which it binds too weakly or not at all. In rev-vdW-DF2, 7 differences between them of over 0.2 eV (0.61 on average) were 25% off, and 100% had the right sign. So rev-vdW-DF2 missed our pass mark (0.2 eV and 25%, with differences under 50% off and 85% right in sign). Trends between faces are barely tested. No measured case had a halogen, a precursor or a large ligand, or was on Mo or a compound.", "In all 26 whole reactions that were checked against tabulated enthalpies (of metal halides, carbonyls and RuO₄), all four methods put the way from the gaseous precursor to the film too far uphill, by a mean 1.6 to 1.9 eV a molecule (47% to 57% of the mean size). Their spread doesn't show this error, and how it's shared among the steps is unknown.", "A random 75 early fragments were searched again, about three times as hard and from another seed. In rev-vdW-DF2 that found a state over 0.1 eV lower (3% of a mean formation energy) in 6 of them, by at most 0.8 eV. The larger ones among them had had about 50 to 65 starts on PET-MAD, where later ones have 112."], "first_starts_that_became_something_else_on_PET-MAD": {"Al(C2H5)3* + Br*": 51, "Al(C2H5)2Br* + C2H5*": 9}, "formation_energy_eV": {"reaction": "Al(solid) + HBr(g) + 6 CH4(g) → Al(C2H5)3Br* + 5 H2(g)", "rev-vdW-DF2": 1.58, "r²SCAN+rVV10": 1.97, "optB88-vdW": 1.16, "RPBE": 3.67, "range": "2.51 eV, 120% of their mean size (0.81 eV without RPBE)", "signs": "agree"}, "in_rev-vdW-DF2": {"bonded": "Br to 1 Al and 1 Sc; C to 1 Sc", "bonds_to_the_slab_Å": {"Br2–Sc(s)": [2.78], "Br2–Al(s)": [2.8], "C10–Sc(s)": [2.75]}, "own_bonds_Å": {"Al1–Br2": 2.83, "Al1–C3": 1.98, "C3–C6": 1.54, "Al1–C10": 2.02, "C10–C13": 1.54, "Al1–C17": 1.98, "C17–C20": 1.54}, "bader_charge_e": -0.86, "bader_charges_e": {"Al1": 2.23, "Br2": -0.76, "C3": -0.65, "C6": 0.03, "C10": -0.66, "C13": 0.02, "C17": -0.66, "C20": 0.03}, "work_function_eV": {"clean": 4.43, "with_it": 4.47}, "d_band_centre_of_the_bonded_atoms_when_clean_eV": 1.95, "largest_move_of_a_slab_atom_Å": 0.17, "wavenumbers_cm-1": "29 31 39 44 50 57 64 71 84 93 98 114 119 130 140 202 213 217 250 273 319 488 553 597 611 620 774 828 871 891 906 925 939 965 982 991 1085 1175 1175 1177 1211 1216 1353 1355 1358 1392 1395 1414 1432 1435 1438 1446 1453 1454 2745 2807 2892 2895 2896 2902 2903 2936 2938 2949 2954 2958 2960 2961 2981", "poses_and_their_eV_above_it_on_the_structures_mesh": [["Br to 1 Al and 1 Sc; C to 1 Sc", 0.0], ["Br to 1 Al and 1 Sc; C to 1 Sc; H to 1 Sc", 0.04], ["Br to 1 Al and 1 Sc", 0.05], ["Br to 1 Al and 1 Sc; C to 1 Sc", 0.09]], "structure_Å": "Al1 0.00 0.00 3.87; Br2 2.27 0.28 2.21; C3 0.22 1.78 4.71; H4 1.25 1.87 5.12; H5 -0.44 1.79 5.60; C6 -0.11 2.98 3.82; H7 0.57 3.03 2.95; H8 -1.13 2.94 3.42; H9 -0.01 3.95 4.35; C10 -1.61 -0.15 2.67; H11 -1.65 0.76 2.03; H12 -1.49 -1.07 2.05; C13 -2.88 -0.25 3.53; H14 -3.81 -0.34 2.93; H15 -2.84 -1.13 4.19; H16 -3.00 0.64 4.17; C17 0.55 -1.69 4.73; H18 -0.09 -1.81 5.63; H19 1.57 -1.59 5.12; C20 0.43 -2.95 3.86; H21 1.10 -2.90 2.99; H22 0.69 -3.88 4.41; H23 -0.59 -3.09 3.47; Sc(s) 3.80 -0.18 -0.07; Al(s) 0.87 -0.27 -0.14; Sc(s) -1.96 -0.20 -0.06"}, "run_times": ["a search for a fragment's poses with the learned potential PET-MAD (87 atoms): 1,178 s on 16 vCPUs (Intel Xeon).", "relaxations with a learned potential, and not DFT (87 atoms): 34 s on one shared H100.", "rev-vdW-DF2 relaxation of a slab, 6 runs (64 to 87 atoms): 17 to 193 s each on 16 vCPUs (AMD EPYC, Intel Xeon).", "rev-vdW-DF2 single point on a slab, with a search for lower electronic states, 3 runs (64 to 87 atoms): 16 to 491 s each on 16 vCPUs (AMD EPYC, Intel Xeon).", "r²SCAN+rVV10 single point on a slab, with a search for lower electronic states, 2 runs (64 to 87 atoms): 87 to 90 s each on 16 vCPUs (AMD EPYC).", "optB88-vdW single point on a slab, with a search for lower electronic states, 2 runs (64 to 87 atoms): 23 to 31 s each on 16 vCPUs (AMD EPYC).", "RPBE single point on a slab, with a search for lower electronic states, 2 runs (64 to 87 atoms): 19 to 59 s each on 16 vCPUs (AMD EPYC, Intel Xeon).", "rev-vdW-DF2 force constants of an adsorbate by finite differences in the DFT code, 4 runs (87 atoms): 304 to 553 s each on 16 vCPUs (AMD EPYC, Intel Xeon)."]}